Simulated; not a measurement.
{"formula": "PdSe2Cl2", "space_group": "C2/m", "property": "effective masses", "method": {"name": "r²SCAN+rVV10 without spin–orbit coupling or phonons, as the bare bands' conductivity masses, averaged over each edge's carriers at 300 K", "program": "The DFT code and BoltzTraP2 26.3.1"}, "notes": ["The layers lie in the bc plane.", "A carrier's mass is the harmonic mean over directions.", "The distance to the next band is the least at one k-point, among the states within 0.1 eV of the edge.", "Coordinates of k are in the reciprocal axes of the conventional cell."], "caution": "Some of these results are doubtful; see the notes after them.", "values": {"electron_mass_mₑ": 1.3, "electron_masses_by_direction_mₑ": {"along c": 0.53, "along b": 2.6, "normal to the bc plane": 12}, "electron_mass_within_layers_mₑ": 0.87, "electron_density_of_states_mass_mₑ": 4.6, "effective_density_of_conduction_states_at_300_K_per_cm3": 2.5e+20, "conduction_bottom_at": "near k = (0.17, 0.43, 0)", "distance_to_the_next_conduction_band_eV": 0.42, "hole_mass_mₑ": 0.37, "hole_masses_by_direction_mₑ": {"along b": 0.17, "at 2° from c": 0.53, "at 2° from the normal to the bc plane": 1.8}, "hole_mass_within_layers_mₑ": 0.26, "hole_density_of_states_mass_mₑ": 0.85, "effective_density_of_valence_states_at_300_K_per_cm3": 2e+19, "valence_top_at": "zone-boundary point k = (1, 0, −0.5)", "distance_to_the_next_valence_band_eV": 0.43}, "structure": {"cell": {"a": 13.167, "b": 3.75, "c": 4.615, "beta": 98.31}, "sites": [["Pd", "2a", 0, 0, 0], ["Se", "4i", 0.436, 0, 0.2942], ["Cl", "4i", 0.1658, 0, 0.2512]], "relaxed_in": "r²SCAN+rVV10", "starting_structure": "a calculated one from the Alexandria database"}, "ground_state": {"method": "r²SCAN+rVV10", "program": "dft", "energy_above_hull_meV_per_atom": 0, "magnetic_order": "none"}, "notes_on_the_results": {"notes": ["HSE06 puts the valence top at zone-boundary point k = (0, 0, 0.5), so the holes' masses may differ from these.", "The gap of these bands, 0.31 eV, is well under HSE06's with spin–orbit coupling, 0.53, so a light band's mass is probably too light.", "The remaining notes are on the crystal's structure and ground state.", "In r²SCAN+rVV10, a gap as narrow as this crystal's is often half the real one, or less."], "on_the_method": {"known_error": "These bands' gap is far from HSE06's, which our tests don't cover, and a light band's mass can then be off by a factor of two or more."}}, "run_times": {"this_property": ["r²SCAN+rVV10 single point with band energies, 2 runs (5 atoms, 216 k-points): 8 s (bands at 1 k-point) and 9 s (bands at 148 k-points) on 4 vCPUs (AMD EPYC).", "r²SCAN+rVV10 single point with band energies, 4 runs (5 atoms, 216 k-points): from 5 s (bands at 292 k-points) to 9 s (bands at 320 k-points) on 16 vCPUs, summing to 26 s.", "BoltzTraP2, band interpolation and Boltzmann transport (5 atoms, 4 bands, 664 irreducible k-points): 11 s on 4 vCPUs (Intel Xeon).", "Together these used 8.8 vCPU-minutes."]}}